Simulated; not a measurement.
{"material": "amorphous SiO₂/largely crystalline HfO₂ with an oxide layer of 75% Ba and 25% Yb", "family": "dipole layers between amorphous silica and largely crystalline hafnia", "design": {"dopant": "Yb", "codopant": "Ba", "share": 75}, "added_cations_1e14_per_cm2": {"Ba": 5.44, "Yb": 1.81}, "method": "Learned potentials made this structure. NEP89 quenched the two films, and PET-MAD relaxed them, and then, with every mass set to 25 u, melted the middle of the stack at 5000 K, held it at 3200 K for 4.5 ps, cooled it to 1400 K in 9 ps and then to 100 K, and relaxed it. r²SCAN in VASP at 420 eV (PAW, Γ point, dipole correction) then relaxed it for up to 12 steps, towards 0.12 eV/Å. Atoms tagged 0 stayed where the potentials put them, and those tagged 2 moved as one body. A threshold shift is the vacuum step of a blank, which is the same stack with a layer of HfO₂, less this stack's. The learned potential is poor for open 4f shells, so it melted Lu in place of Yb, and only the DFT relaxation tells the two apart. There Yb is trivalent, with its 4f electrons held in the core, so their levels are left out of the gap. Our DFT code has no PAW file of Eu, Gd or Yb with 4f in the core, so VASP calculated these cells. The undoped ones are our DFT code's.", "check_against_measurements": "This method missed its check: for six elements, differences between mean shifts were 0.32 V off, where 0.25 was allowed and predicting no change gives 0.44. That supports a large change's direction, and not its size. The other quantities are unchecked. No measured shift was compared for Ba. No measured shift was compared for Yb.", "limits": "There is no silicon channel, gate metal or fixed charge, and the layer was put at the interface by hand. The potentials have no explicit long-range electrostatics. PET-MAD's energies favour large dipoles more than r²SCAN's do, so it probably exaggerates differences between layers. The slab's free faces can set its gap. The melt's height is fixed by an assumed volume for each oxide, which the added thickness mostly repeats.", "note": "This is one small glass. Its step scatters from glass to glass by 0.6 to 1.2 V, depending on the layer, so only the mean of many is a prediction. A state's shares are of its weight inside VASP's PAW spheres, and another division would give other shares.", "zero_of_the_shifts": "The blank only adds HfO₂ to HfO₂, which should shift nothing, yet its vacuum step lies 0.26 ± 0.05 V from that of the stack with no layer, for an unknown cause. So the zero of these shifts is unsure by about that much, and those from the blank were mostly more negative than the measured ones.", "threshold_shift_of_all_cells_V": {"mean": -1.179, "standard_error": 0.086, "cells": 127, "mean_from_the_stack_with_no_layer": -0.911}, "r2SCAN": {"vacuum_step_hafnia_less_silica_eV": -1.202, "slab_gap_eV": 3.717, "highest_filled_state_shares": {"O": 0.91, "Si": 0.0, "Hf": 0.03, "Ba": 0.02, "Yb": 0.04}, "lowest_empty_state_shares": {"O": 0.14, "Si": 0.0, "Hf": 0.86, "Ba": 0.0, "Yb": 0.0}, "threshold_shift_V": -0.442, "largest_force_left_eV_per_angstrom": 0.204, "dopants": {"Ba": {"effective_coordination_number": 5.68, "oxygen_bond_angstrom": 2.719, "share_of_its_oxygens_on_Si": 0.29, "share_of_its_oxygens_on_Hf": 0.67}, "Yb": {"effective_coordination_number": 5.07, "oxygen_bond_angstrom": 2.183, "share_of_its_oxygens_on_Si": 0.7, "share_of_its_oxygens_on_Hf": 0.2}}, "Si_O_Si_bridges": 44, "oxygens_on_one_Si": 8, "O_O_bonds": 0}, "structure_from_the_learned_potentials": {"cell_angstrom": [10.5, 10.5, 30.0], "elements": "O O O O O O Si Si Si O O O Si O Si Si Si Si O O O O O Si O O O Si O O Si O O O Si O O O Si O O Si O O O O O Si Si O Si O O O O O Si O O Si O Si O Si Si Si O O Si O O O O Hf Hf O Hf Hf O O Hf O O O Hf O O O O O O O Hf O Hf O O O O O Hf Hf O O O Hf Hf Hf O Hf O Hf O O O Hf O Hf O O O O O Hf O O O O O Hf O O Hf O Hf O O O Hf O O Hf Hf O O Ba O Ba Ba Ba Yb Ba O O O O O Yb Ba O O", "tags": "11001100000011010001100001110101101101101100000100001011100001010101011112222112122221212122212121222122211211112112121221211112221211111111221211111111111111111", "positions_angstrom": [[0.775, 5.745, 12.077], [2.955, 4.983, 10.601], [2.245, 6.961, 6.219], [9.739, 0.756, 5.432], [0.322, 1.036, 11.157], [6.907, 10.098, 10.464], [4.377, 3.445, 7.0], [8.325, 4.834, 6.781], [2.793, 5.748, 7.147], [3.972, 4.904, 6.368], [1.731, 2.239, 9.07], [9.006, 8.667, 5.76], [5.861, 9.95, 13.844], [6.686, 8.553, 13.689], [6.05, 4.673, 9.008], [7.69, 0.378, 11.659], [5.438, 9.182, 6.836], [8.047, 7.608, 6.557], [8.058, 1.578, 7.203], [1.173, 3.315, 11.412], [3.618, 7.349, 11.204], [2.16, 9.079, 7.97], [0.265, 2.458, 7.009], [9.608, 6.411, 8.792], [4.755, 3.789, 8.56], [7.146, 4.023, 10.03], [1.772, 6.898, 14.638], [0.525, 9.974, 11.591], [3.973, 8.956, 6.161], [2.975, 2.491, 15.149], [6.451, 1.424, 7.081], [7.9, 1.9, 11.246], [8.975, 4.187, 11.943], [10.213, 9.863, 7.639], [9.642, 5.69, 11.873], [9.709, 2.954, 9.728], [1.187, 9.284, 5.562], [5.401, 5.89, 9.888], [3.619, 3.036, 13.766], [9.506, 5.06, 7.893], [9.349, 6.152, 10.34], [1.945, 4.627, 11.811], [5.422, 9.258, 8.48], [1.712, 4.614, 7.619], [3.032, 2.526, 6.886], [6.487, 8.022, 6.43], [5.645, 2.652, 6.369], [3.772, 6.283, 10.024], [9.346, 2.083, 6.343], [3.34, 6.514, 8.46], [2.411, 8.58, 6.434], [6.914, 4.845, 7.627], [6.74, 0.524, 12.971], [8.411, 7.38, 8.166], [0.478, 9.258, 10.133], [9.039, 10.061, 11.986], [0.622, 2.328, 10.284], [0.404, 7.352, 8.563], [8.251, 6.157, 5.844], [1.647, 2.975, 7.641], [6.047, 0.08, 6.277], [3.666, 0.378, 11.974], [5.942, 1.275, 8.614], [8.435, 3.282, 10.692], [10.173, 9.781, 6.018], [5.633, 10.474, 9.542], [8.738, 3.546, 5.859], [4.41, 0.337, 10.533], [0.667, 8.96, 8.583], [5.09, 3.652, 14.005], [0.498, 8.896, 12.84], [3.611, 1.871, 12.575], [5.669, 4.162, 20.857], [2.196, 4.401, 23.035], [9.193, 4.394, 23.042], [0.444, 0.259, 22.744], [0.449, 6.984, 24.137], [7.511, 8.316, 20.448], [5.753, 9.472, 20.96], [7.447, 5.51, 22.757], [3.307, 6.65, 15.904], [7.447, 0.261, 22.751], [5.698, 5.84, 24.568], [0.428, 2.981, 22.553], [3.945, 1.731, 24.136], [0.102, 9.433, 18.755], [2.194, 0.591, 24.554], [0.473, 3.882, 18.882], [5.693, 3.029, 24.521], [2.21, 4.122, 20.899], [2.204, 8.284, 24.5], [3.963, 8.233, 22.548], [0.44, 1.732, 24.136], [3.592, 6.464, 19.602], [3.954, 6.986, 24.136], [8.902, 7.05, 19.877], [9.2, 8.281, 24.514], [7.459, 9.534, 18.792], [2.2, 5.844, 24.56], [2.188, 3.031, 24.503], [5.7, 9.646, 23.032], [0.321, 8.271, 20.338], [9.196, 0.586, 24.561], [3.949, 0.261, 22.742], [5.704, 8.282, 24.511], [9.161, 0.444, 18.667], [5.805, 0.314, 19.308], [5.699, 4.395, 23.044], [2.838, 8.253, 16.803], [3.934, 2.652, 20.367], [4.383, 1.501, 18.605], [7.402, 2.952, 20.38], [5.691, 0.586, 24.559], [9.166, 4.119, 20.887], [5.17, 5.942, 17.132], [7.443, 1.732, 24.144], [7.366, 4.484, 18.947], [9.195, 9.645, 23.034], [10.213, 1.353, 17.377], [9.202, 5.839, 24.565], [3.953, 2.982, 22.555], [9.451, 5.414, 17.13], [3.951, 5.508, 22.752], [2.186, 5.15, 18.981], [5.737, 1.648, 20.804], [2.159, 1.598, 20.228], [3.947, 3.994, 18.847], [9.187, 3.029, 24.519], [7.441, 2.979, 22.558], [2.198, 9.65, 23.028], [0.746, 6.528, 19.393], [0.446, 5.507, 22.751], [4.086, 8.228, 20.344], [2.203, 8.982, 20.763], [0.552, 2.7, 20.514], [5.988, 7.077, 20.005], [9.358, 1.619, 20.27], [9.198, 9.422, 20.967], [5.45, 5.412, 19.01], [7.311, 1.638, 18.699], [0.443, 8.232, 22.551], [7.452, 6.986, 24.143], [9.344, 5.265, 19.02], [7.453, 8.23, 22.553], [2.169, 5.258, 17.014], [6.504, 8.253, 16.457], [4.344, 7.199, 14.285], [5.956, 5.965, 12.83], [2.373, 0.079, 17.711], [5.427, 2.546, 16.292], [2.673, 8.027, 13.054], [0.522, 3.538, 15.986], [8.813, 8.709, 15.597], [8.823, 6.555, 12.925], [2.711, 4.316, 13.194], [2.252, 10.115, 11.844], [4.381, 9.84, 13.053], [8.909, 8.554, 13.581], [0.202, 7.605, 16.596], [4.47, 9.336, 18.784], [5.65, 10.48, 15.347]]}, "structure_after_r2SCAN": {"cell_angstrom": [10.5, 10.5, 30.0], "elements": "O O O O O O Si Si Si O O O Si O Si Si Si Si O O O O O Si O O O Si O O Si O O O Si O O O Si O O Si O O O O O Si Si O Si O O O O O Si O O Si O Si O Si Si Si O O Si O O O O Hf Hf O Hf Hf O O Hf O O O Hf O O O O O O O Hf O Hf O O O O O Hf Hf O O O Hf Hf Hf O Hf O Hf O O O Hf O Hf O O O O O Hf O O O O O Hf O O Hf O Hf O O O Hf O O Hf Hf O O Ba O Ba Ba Ba Yb Ba O O O O O Yb Ba O O", "tags": "11001100000011010001100001110101101101101100000100001011100001010101011112222112122221212122212121222122211211112112121221211112221211111111221211111111111111111", "positions_angstrom": [[0.804, 5.731, 12.083], [3.059, 5.095, 10.732], [2.245, 6.961, 6.219], [9.739, 0.756, 5.432], [0.356, 1.087, 11.167], [6.965, 10.106, 10.447], [4.377, 3.445, 7.0], [8.325, 4.834, 6.781], [2.793, 5.748, 7.147], [3.972, 4.904, 6.368], [1.731, 2.239, 9.07], [9.006, 8.667, 5.76], [5.968, 9.984, 13.804], [6.866, 8.64, 13.614], [6.05, 4.673, 9.008], [7.748, 0.406, 11.631], [5.438, 9.182, 6.836], [8.047, 7.608, 6.557], [8.058, 1.578, 7.203], [1.266, 3.346, 11.382], [3.686, 7.53, 11.058], [2.16, 9.079, 7.97], [0.265, 2.458, 7.009], [9.608, 6.411, 8.792], [4.755, 3.789, 8.56], [7.156, 4.054, 10.037], [2.055, 6.835, 14.396], [0.606, 10.027, 11.58], [3.973, 8.956, 6.161], [3.335, 2.386, 15.085], [6.451, 1.424, 7.081], [7.956, 1.923, 11.195], [8.963, 4.242, 11.955], [10.213, 9.863, 7.639], [9.685, 5.726, 11.882], [9.753, 3.034, 9.746], [1.187, 9.284, 5.562], [5.427, 5.919, 9.854], [3.814, 3.053, 13.697], [9.506, 5.06, 7.893], [9.365, 6.175, 10.349], [2.007, 4.65, 11.87], [5.422, 9.258, 8.48], [1.712, 4.614, 7.619], [3.032, 2.526, 6.886], [6.487, 8.022, 6.43], [5.645, 2.652, 6.369], [3.816, 6.356, 10.006], [9.346, 2.083, 6.343], [3.34, 6.514, 8.46], [2.411, 8.58, 6.434], [6.914, 4.845, 7.627], [6.795, 0.604, 12.937], [8.411, 7.38, 8.166], [0.53, 9.3, 10.128], [9.102, 10.108, 11.978], [0.654, 2.373, 10.293], [0.404, 7.352, 8.563], [8.251, 6.157, 5.844], [1.647, 2.975, 7.641], [6.047, 0.08, 6.277], [3.759, 0.438, 11.932], [5.942, 1.275, 8.614], [8.456, 3.327, 10.688], [10.173, 9.781, 6.018], [5.681, 10.465, 9.531], [8.738, 3.546, 5.859], [4.461, 0.343, 10.494], [0.667, 8.96, 8.583], [5.235, 3.798, 13.822], [0.615, 8.958, 12.833], [3.77, 1.944, 12.473], [6.113, 4.004, 20.447], [2.654, 4.2, 22.601], [9.651, 4.194, 22.607], [0.902, 0.058, 22.309], [0.908, 6.783, 23.702], [7.969, 8.185, 20.032], [6.194, 9.319, 20.538], [7.906, 5.309, 22.322], [3.631, 6.493, 15.589], [7.906, 0.06, 22.316], [6.157, 5.64, 24.133], [0.887, 2.78, 22.118], [4.404, 1.53, 23.702], [0.562, 9.348, 18.346], [2.652, 0.39, 24.119], [0.908, 3.763, 18.489], [6.151, 2.828, 24.086], [2.65, 3.949, 20.488], [2.663, 8.083, 24.065], [4.422, 8.032, 22.114], [0.899, 1.532, 23.701], [4.049, 6.307, 19.267], [4.412, 6.785, 23.701], [9.354, 6.926, 19.455], [9.658, 8.081, 24.079], [7.898, 9.417, 18.425], [2.658, 5.644, 24.125], [2.646, 2.83, 24.068], [6.158, 9.445, 22.597], [0.782, 8.169, 19.91], [9.654, 0.385, 24.127], [4.407, 0.06, 22.307], [6.162, 8.082, 24.077], [9.594, 0.286, 18.106], [6.257, 0.191, 18.899], [6.157, 4.194, 22.61], [3.217, 8.051, 16.569], [4.366, 2.497, 19.95], [4.836, 1.389, 18.228], [7.854, 2.785, 19.941], [6.149, 0.385, 24.125], [9.615, 3.933, 20.472], [5.551, 5.737, 16.764], [7.902, 1.531, 23.709], [7.798, 4.343, 18.573], [9.653, 9.444, 22.6], [10.646, 1.231, 16.861], [9.661, 5.638, 24.131], [4.412, 2.781, 22.12], [9.811, 5.302, 16.78], [4.41, 5.307, 22.317], [2.616, 5.019, 18.626], [6.202, 1.502, 20.394], [2.593, 1.468, 19.756], [4.374, 3.859, 18.46], [9.645, 2.828, 24.085], [7.9, 2.778, 22.124], [2.656, 9.449, 22.594], [1.19, 6.407, 18.998], [0.904, 5.306, 22.316], [4.527, 8.106, 19.91], [2.662, 8.846, 20.368], [0.979, 2.53, 20.078], [6.45, 6.993, 19.473], [9.823, 1.451, 19.731], [9.655, 9.252, 20.562], [5.869, 5.265, 18.655], [7.735, 1.515, 18.248], [0.902, 8.031, 22.116], [7.91, 6.785, 23.708], [9.783, 5.13, 18.661], [7.912, 8.03, 22.119], [2.566, 5.101, 16.674], [6.701, 8.155, 16.326], [4.599, 7.209, 14.003], [6.201, 6.002, 12.617], [2.901, 0.042, 17.122], [5.862, 2.646, 16.086], [2.87, 8.124, 12.942], [0.855, 3.435, 15.66], [9.073, 8.888, 15.595], [8.922, 6.626, 12.948], [2.71, 4.23, 13.262], [2.329, 10.216, 11.823], [4.475, 9.897, 13.019], [9.057, 8.653, 13.582], [0.528, 7.513, 16.298], [4.93, 9.221, 18.361], [5.761, 10.453, 15.322]]}, "run_times": ["melt and quench of 2 cells with the learned potential PET-MAD, 64 runs (161 atoms): 2,278 to 5,481 s each on 4 vCPUs (AMD EPYC, Intel Xeon).", "r²SCAN relaxation in VASP, 127 runs (161 atoms): 1,347 to 9,140 s each on 16 vCPUs (AMD EPYC, Intel Xeon).", "HSE06 single point in VASP, 4 runs (161 atoms): 1,898 to 2,344 s each on 16 vCPUs (AMD EPYC)."]}